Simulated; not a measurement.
{"formula": "Co5RhAl6", "space_group": "Cmmm", "property": "relaxed structure and formation energy", "method": {"name": "r²SCAN", "program": "dft", "known_error": "On magnetic metals in our tests, it missed measured formation enthalpies by 0.08 eV per atom and volumes by 2% on average. Its competing phases and elements may have used any of our builds. Put on one zero, their energies agreed within 0.13 meV per atom in nine of ten, but about one magnetic run in fifty ended in another state."}, "notes": ["A learned potential took the relaxation's first steps, and DFT finished it. No distortion of lower symmetry was looked for, except any that an order of spins or orbitals brings, so the crystal may be unstable against one.", "The hull is built from a list of measured and predicted phases of these elements, in the same method. Most of those were relaxed by a learned potential and then loosely by DFT, which in a few left the potential's cell as it was.", "In our tests the cohesive energies of 22 transition metals missed by 0.4 eV per atom on average, and a compound carries its elements' errors in proportion.", "The states at the Fermi level are averaged over about 0.1 eV.", "A label such as Co1 counts that element's sites, in the structure's order.", "The formation energy is relative to ferromagnetic fcc Co (lower in r²SCAN than its usual form), fcc Rh and fcc Al.", "Our list of phases has no other structure of this formula, so none was compared.", "r²SCAN puts the magnetic metals Cr, Fe and Co too low in energy beside many of their compounds, so one that has been made can seem unstable, most of all where that element is among its competing phases. In our tests, the formation energies of CoSb, Co₂P, Zr₂Co, HfCo₂, FeGe, FeSi and Cr₃Si lay about 0.1 to 0.2 eV per atom above measured ones, but those of Pt's alloys with Cr or Fe (CrPt₃, FePt, FePt₃ and Fe₃Pt) lay about as far below.", "r²SCAN can give a metal moments that are too large, or that the real one lacks, and can choose the wrong order."], "caution": "Some of these results are doubtful; see the notes after them.", "structure": {"cell": {"a": 4.064, "b": 12.198, "c": 5.69}, "sites": [["Co", "2a", 0, 0, 0], ["Co", "4i", 0, 0.3334, 0], ["Co", "4j", 0, 0.3329, 0.5], ["Rh", "2d", 0, 0, 0.5], ["Al", "4l", 0, 0.5, 0.2425], ["Al", "8n", 0, 0.1693, 0.2467]], "relaxed_in": "r²SCAN", "before_relaxation": {"source": "a calculated one from the Alexandria database", "space_group": "Cmmm", "cell": {"a": 4.072, "b": 12.225, "c": 5.768}, "sites": [["Co", "2a", 0, 0, 0], ["Co", "4i", 0, 0.3337, 0], ["Co", "4j", 0, 0.3327, 0.5], ["Rh", "2d", 0, 0, 0.5], ["Al", "4l", 0, 0.5, 0.2417], ["Al", "8n", 0, 0.1698, 0.2466]]}}, "values": {"formation_energy_eV_per_atom": -0.629, "energy_above_hull_meV_per_atom": 13, "cohesive_energy_eV_per_atom": 4.85, "band_gap_eV": 0.0, "states_at_fermi_level_per_eV_per_atom": 0.19, "unenhanced_sommerfeld_coefficient_mJ_per_K2_per_mol_of_atoms": 0.44, "density_g_per_cm3": 6.59, "volume_Å3_per_atom": 11.75, "magnetic_order": "antiferromagnetic", "kind_of_order_is_decided_in_this_method": false, "net_moment_μB_per_formula_unit": 0.0, "dimensions_of_bonding": 3, "is_polar": false, "nearest_neighbours_Å": {"Co–Al": 2.45, "Rh–Al": 2.51}, "neighbours": {"Co1": "8 Al (4 at 2.46 and 4 at 2.50 Å), 2 Rh at 2.84 Å and 4 Co at 2.87 Å", "Co2": "8 Al (2 at 2.45, 2 at 2.46 and 4 at 2.47 Å) and 6 Co (2 at 2.84, 2 at 2.87 and 2 at 2.88 Å)", "Co3": "8 Al (2 at 2.46, 4 at 2.49 and 2 at 2.51 Å), 4 Co (2 at 2.84 and 2 at 2.87 Å) and 2 Rh at 2.88 Å", "Rh": "8 Al (4 at 2.51 and 4 at 2.52 Å) and 6 Co (2 at 2.84 and 4 at 2.88 Å)", "Al1": "6 Co (4 at 2.46 and 2 at 2.51 Å), 2 Rh at 2.51 Å and 6 Al (1 at 2.76, 4 at 2.90 and 1 at 2.93 Å)", "Al2": "7 Co at 2.45 to 2.50 Å, 1 Rh at 2.52 Å and 6 Al at 2.81 to 2.90 Å"}, "lowest_mixture_of_other_formulas": [{"formula": "CoAl", "space_group": "Pm-3m", "share_of_atoms": 0.833, "formation_energy_eV_per_atom": -0.537, "structure_is_from": "the Materials Project"}, {"formula": "RhAl", "space_group": "Pm-3m", "share_of_atoms": 0.167, "formation_energy_eV_per_atom": -1.167, "structure_is_from": "the Materials Project"}], "energy_above_that_mixture_meV_per_atom": 13}, "notes_on_the_results": {"notes": ["The relaxed crystal is itself among the listed phases, one from Alexandria.", "The magnetic order is undecided, since the lowest states are too close to rank with confidence.", "In its magnetic order, a distortion strains the crystal by up to 1.2%, which is averaged out in the structure that is given."]}, "run_times": {"relaxation_and_ground_state": ["The learned potential PET-OMat, first guess at the structure, which DFT may not use (12 atoms): 7 s on 4 vCPUs (AMD EPYC).", "r²SCAN single point (12 atoms, 72 k-points, spin-polarised): 2.8 min on 4 vCPUs (AMD EPYC).", "r²SCAN single point, 7 runs (24 atoms, spin-polarised, light settings): from 42 s to 2.3 min (both of those: 160 k-points) on 16 vCPUs (AMD EPYC), summing to 11 min.", "r²SCAN relaxation, 4 runs (spin-polarised): from 19 s (12 atoms, 270 k-points, 5 steps) to 33 s (24 atoms, 150 k-points, 5 steps) on 16 vCPUs (AMD EPYC), summing to 1.8 min.", "r²SCAN single point (12 atoms, 320 k-points, light settings): 11 s on 4 vCPUs (AMD EPYC).", "r²SCAN single point, 30 runs (spin-polarised): from 8 s (12 atoms, 320 k-points, light settings) to 69 s (24 atoms, 192 k-points, light settings) on 16 vCPUs, summing to 13 min.", "r²SCAN single point with band energies (24 atoms, 288 k-points, bands at 256 k-points, spin-polarised): 55 s on 16 vCPUs (AMD EPYC).", "Together these used 7.3 vCPU-hours."]}}